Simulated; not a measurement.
{"formula": "Er2O2(CN2)", "space_group": "P-3m1", "property": "orbital make-up of the electronic states", "method": {"name": "r²SCAN, with Löwdin's projections of the states", "program": "our DFT code", "known_error": "In our tests on 61 crystals, our DFT code and VASP agreed within 0.05 eV on a centre and 1 point on a share nine times in ten, but another choice of orbitals often changes a share by 10 to 60% of itself, and typically moves a centre by 0.1 eV, or by 0.3 for an early metal's d and 0.7 for a metal's p."}, "notes": ["Our DFT code projects the states on free atoms' orbitals, made orthogonal by Löwdin's method, and our own script averages over energy, so counts and shares are approximate.", "A shell's centre is the mean energy of the middle 80% of its filled states, over all its element's atoms, and its marks are the means around their 10% and 90% points. Its count includes its share of the bonds, so a formally empty shell has one too.", "What a shell has below the lowest energy that is counted, as in the 2s bands of N, O and F, is left out, so its count can be short.", "Energies are from the valence-band top, and states are counted down to −12 eV. A shell may have gaps between its marks, so its centre is a mean and needn't be a level. Weight in a distant band can pull a mark far out, and the centre too.", "The shares of the highest filled and the lowest empty state are means over any states that are degenerate with them. Those within 0.3 eV can differ, since a flatter band nearby can outweigh that state.", "The d shell of Er is wide enough to take in part of the neighbours' states, so its weight in the filled states can be too high.", "The remaining notes are on the crystal's structure and ground state.", "Er is calculated as trivalent, with its 4f electrons held in the core, so their moment and levels are left out. Its PAW file is pslibrary's, regenerated with an added f projector that was set by agreement with VASP.", "The gap in r²SCAN is usually too narrow, but the 4f levels that are left out, above all Pr's and Tb's, can really lie inside a wide gap, and make the real one narrower still."], "caution": "Some of these results are doubtful; see the notes after them.", "values": {"filled_shells": {"Er 5d": {"electrons_per_atom": 1.2, "centre_eV": -3.01, "lower_mark_eV": -5.4, "upper_mark_eV": -1.1}, "C 2p": {"electrons_per_atom": 1.9, "centre_eV": -4.59, "lower_mark_eV": -5.2, "upper_mark_eV": -3.7}, "O 2p": {"electrons_per_atom": 4.9, "centre_eV": -2.2, "lower_mark_eV": -3.4, "upper_mark_eV": -0.9}, "N 2p": {"electrons_per_atom": 3.9, "centre_eV": -2.98, "lower_mark_eV": -5.7, "upper_mark_eV": -0.3}}, "shares_within_0.3_eV_of_the_valence_band_top_percent": {"N 2p": 75, "O 2p": 19, "Er 5d": 3, "the rest": 2}, "shares_within_0.3_eV_of_the_conduction_band_bottom_percent": {"Er 5d": 32, "O 2p": 4, "the rest": 64}, "shares_of_the_highest_filled_state_percent": {"N 2p": 83, "O 2p": 15, "Er 5d": 1, "the rest": 2}, "shares_of_the_lowest_empty_state_percent": {"Er 5d": 26, "O 2p": 4, "the rest": 70}}, "structure": {"cell": {"a": 3.656, "c": 8.11}, "sites": [["Er", "2d", "1/3", "2/3", 0.3237], ["C", "1a", 0, 0, 0], ["O", "2d", "1/3", "2/3", 0.6025], ["N", "2c", 0, 0, 0.1512]], "relaxed_in": "r²SCAN", "starting_structure": "a calculated one from the Materials Project"}, "ground_state": {"method": "r²SCAN", "program": "our DFT code", "energy_above_hull_meV_per_atom": 0, "magnetic_order_without_4f_moments": "none"}, "notes_on_the_results": {"notes": ["The rest of the states lies in shells that aren't named, such as most elements' outer s, or in no orbital, as between the atoms. At the conduction-band bottom it is so large that the named shells are a poor description. Most metals' empty p shells aren't projected on, so their neighbours' counts and shares take in part of that weight.", "The remaining notes are on the crystal's structure and ground state.", "An estimate puts this formula's other structure higher. It rests on a stored DFT result in VASP's r²SCAN, shifted by a fit to the scale of our DFT code's r²SCAN. Only the shift depends on a structure that a learned potential relaxed."]}, "run_times": {"this_property": ["Our DFT code, r²SCAN single point with density of states (7 atoms, 192 k-points, 2,268-point k-mesh for the density of states): 16 s on 4 vCPUs (AMD EPYC)."]}}